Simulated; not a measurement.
{"formula": "Mn3C", "space_group": "Cmcm", "property": "magnetic ground state among collinear orders", "method": {"name": "r²SCAN", "program": "dft", "known_error": "On metals of V to Ni other than oxides and halides in our tests, it told rightly whether a magnet has a net moment or is an antiferromagnet in 82 of 96, made strong magnets' net moments 14% too large on average, and gave moments to 13 of 22 that have no magnetic order. Its competing phases and elements may have used any of our builds. Put on one zero, their energies agreed within 0.13 meV per atom in nine of ten, but about one magnetic run in fifty ended in another state."}, "notes": ["The moments are spins alone, and a site's is that within a sphere whose radius is about 0.4 of its atom's shortest bond.", "A label such as Mn1 counts that element's sites, in the structure's order.", "Moments that are too large can reverse the polarisation's sign, as they do in iron.", "In our tests r²SCAN made most magnetic metals' net moments too large, a few by over half. A weak moment can be several times too large, and even a large one may not be real.", "r²SCAN's large moments on Mn made several metals' volumes over 5% too large in our tests."], "caution": "Some of these results are doubtful; see the notes after them.", "structure": {"cell": {"a": 2.848, "b": 8.695, "c": 6.871}, "sites": [["Mn", "4c", 0, 0.0878, 0.25], ["Mn", "8f", 0, 0.3606, 0.0673], ["C", "4c", 0, 0.7589, 0.25]], "relaxed_in": "r²SCAN", "starting_structure": "a calculated one from the Alexandria database"}, "values": {"magnetic_order": "ferrimagnetic", "kind_of_order_is_decided_in_this_method": true, "net_moment_μB_per_formula_unit": 2.27, "magnetisation_T": 0.62, "site_moments_μB": {"Mn1": 2.73, "Mn2": [2.45, -3.09], "C": -0.09}, "spin_polarisation_at_fermi_level_percent": -32, "list_of_orders": [{"order": "the ground state's order (spins opposed in all of the Mn2–Mn2 pairs at 2.51 Å, all at 2.57 Å, all at 2.59 Å, half of the Mn1–Mn2 pairs at 2.64 Å and none of the Mn1–Mn1 pairs at 3.76 Å)", "energy_meV_per_magnetic_atom": -140}, {"order": "spins opposed in none of the Mn2–Mn2 pairs at 2.51 Å, none at 2.57 Å, all at 2.59 Å, none of the Mn1–Mn2 pairs at 2.64 Å and all of the Mn1–Mn1 pairs at 3.76 Å", "energy_meV_per_magnetic_atom": -123}, {"order": "spins opposed in all of the Mn2–Mn2 pairs at 2.51 Å, all at 2.57 Å, all at 2.59 Å, half of the Mn1–Mn2 pairs at 2.64 Å and all of the Mn1–Mn1 pairs at 3.76 Å", "energy_meV_per_magnetic_atom": -109}, {"order": "parallel spins", "energy_meV_per_magnetic_atom": 0}]}, "ground_state": {"method": "r²SCAN", "program": "dft", "energy_above_hull_meV_per_atom": 137}, "notes_on_the_results": {"notes": ["By their coarse meshes of k-points, the list's energies can be several meV off.", "The polarisation is averaged over about 0.1 eV, and is negative since it favours the minority spin.", "Another structure of this formula, one built by analogy with a form of Fe₃C, in space group P6_322, lies 69 meV per atom below the crystal.", "Another structure of this formula, one from the Materials Project in space group Pnma, lies 40 meV per atom below the crystal.", "Spins are opposed in all of the Mn2–Mn2 pairs at 2.51 Å and in all at 2.57 Å.", "This is the lowest state found from 45 collinear starts. The list's distances and energies, per Mn, are from rougher runs with fewer k-points, on one structure close to the final one. With the two compared states relaxed and with the full k-points, this state lies 12.5 meV per Mn below the state that parallel spins led to. Some spins of a parallel start turned over by themselves, so there is no relaxed parallel state to compare with. The list leaves out further states, from −102 up.", "By our own fit to the orders' energies, the couplings compete. So a non-collinear order, which this search leaves out, is likely to be lower.", "In its magnetic order, a distortion shifts atoms by up to 0.07 Å, which is averaged out in the structure that is given."]}}